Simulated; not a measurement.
{"formula": "CaPdAg", "space_group": "Imma", "property": "relaxed structure and formation energy", "method": {"name": "r²SCAN", "program": "dft", "known_error": "On alloys and other crystals with few anions or none in our tests, it missed measured formation enthalpies by 0.05 eV per atom and volumes by 1.5% on average. Its competing phases and elements may have used one too. Put on one zero, their energies agreed within 0.13 meV per atom in nine of ten, but about one magnetic run in fifty ended in another state."}, "notes": ["A learned potential took the relaxation's first steps, and DFT finished it. No distortion of lower symmetry was looked for, except any that an order of spins or orbitals brings, so the crystal may be unstable against one.", "The hull is built from a list of measured and predicted phases of these elements, in the same method. Most of those were relaxed by a learned potential and then loosely by DFT, which in a few left the potential's cell as it was.", "In our tests the cohesive energies of 22 transition metals missed by 0.4 eV per atom on average, and a compound carries its elements' errors in proportion.", "The states at the Fermi level are averaged over about 0.1 eV.", "The formation energy is relative to fcc Ca, fcc Pd (ferromagnetic in r²SCAN, unlike the real metal; the moments lower that metal by about 10 meV per Pd atom) and fcc Ag.", "Our list of phases has no other structure of this formula, so none was compared."], "structure": {"cell": {"a": 5.476, "b": 5.651, "c": 7.809}, "sites": [["Ca", "4e", 0, 0.25, 0.6278], ["Pd", "4a", 0, 0, 0], ["Ag", "4c", 0.25, 0.25, 0.25]], "relaxed_in": "r²SCAN", "before_relaxation": {"source": "a calculated one from the Alexandria database", "space_group": "Imma", "cell": {"a": 5.544, "b": 5.696, "c": 7.866}, "sites": [["Ca", "4e", 0, 0.25, 0.6283], ["Pd", "4a", 0, 0, 0], ["Ag", "4c", 0.25, 0.25, 0.25]]}}, "values": {"formation_energy_eV_per_atom": -0.507, "energy_above_hull_meV_per_atom": 8, "cohesive_energy_eV_per_atom": 3.52, "band_gap_eV": 0.0, "states_at_fermi_level_per_eV_per_atom": 0.31, "unenhanced_sommerfeld_coefficient_mJ_per_K2_per_mol_of_atoms": 0.74, "density_g_per_cm3": 6.99, "volume_Å3_per_atom": 20.14, "magnetic_order": "none", "dimensions_of_bonding": 3, "is_polar": false, "nearest_neighbours_Å": {"Ag–Ag": 2.74, "Pd–Ag": 2.77, "Ca–Pd": 3.23}, "neighbours": {"Ca": "6 Pd (2 at 3.23 and 4 at 3.24 Å), 6 Ag (2 at 3.25 and 4 at 3.28 Å) and 4 Ca (2 at 3.34 and 2 at 3.46 Å)", "Pd": "4 Ag at 2.77 Å, 2 Pd at 2.83 Å and 6 Ca (2 at 3.23 and 4 at 3.24 Å) [icosahedron]", "Ag": "2 Ag at 2.74 Å, 4 Pd at 2.77 Å and 6 Ca (2 at 3.25 and 4 at 3.28 Å) [icosahedron]"}, "lowest_mixture_of_other_formulas": [{"formula": "Ca2Pd2Ag", "space_group": "Immm", "share_of_atoms": 0.417, "formation_energy_eV_per_atom": -0.609, "structure_is_from": "the Materials Project"}, {"formula": "Ca2Pd3Ag", "space_group": "R-3m", "share_of_atoms": 0.333, "formation_energy_eV_per_atom": -0.617, "structure_is_by_analogy": true}, {"formula": "Ca2Ag7", "space_group": "Cmcm", "share_of_atoms": 0.25, "formation_energy_eV_per_atom": -0.218, "structure_is_from": "the Materials Project"}], "energy_above_that_mixture_meV_per_atom": 8}, "notes_on_the_results": {"notes": ["The relaxed crystal is itself among the listed phases, one from Alexandria.", "No lower state came from starting with parallel spins."]}, "run_times": {"relaxation_and_ground_state": ["The learned potential PET-MAD, first guess at the structure, which DFT may not use (6 atoms): 11 s on 4 vCPUs (AMD EPYC).", "r²SCAN single point, 5 runs (6 atoms): from 11 s (72 k-points, spin-polarised) to 19 s (9×9×9 k-mesh) on 4 vCPUs (AMD EPYC), summing to 71 s.", "r²SCAN relaxation (6 atoms, 7×7×7 k-mesh, 5 steps): 23 s on 4 vCPUs (AMD EPYC).", "r²SCAN relaxation (6 atoms, 9×9×9 k-mesh, 4 steps): 13 s on 16 vCPUs (AMD EPYC).", "r²SCAN single point with band energies (6 atoms, 7×7×7 k-mesh, bands at 280 k-points): 13 s on 16 vCPUs (AMD EPYC).", "Together these used 14 vCPU-minutes."]}}